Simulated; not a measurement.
{"material": "RuO₂ on 4H-SiC(000-1)", "family": "contacts to silicon carbide", "design": {"semiconductor": "4H-SiC", "face": "(000-1)", "contact": "RuO2"}, "name": "RuO₂ on 4H-SiC(000-1)", "semiconductor": "4H-SiC", "semiconductor_face": "(000-1)", "contact": "RuO2", "contact_structure": "rutile type", "contact_space_group": "P4_2/mnm", "spin": "none, so any magnetic order is left out", "terminating_element": null, "segregated_element": null, "method": "Periodic cells of alternating semiconductor and contact, each with two interfaces and its own orientation of the contact, which takes the strain. The learned potential PET-MAD chose each cell's endings and arrangement. Our DFT code then relaxed all but the semiconductor's middle in r²SCAN (PAW, 480 eV). A barrier joins r²SCAN's Fermi level to the bulk's HSE06 band edges through the electrostatic potential in that middle, with spin–orbit coupling in the valence edge. It is the named face's, and the interface energy is the mean of that face's and the opposite one's. The interface energy is against the bulk semiconductor and the strained contact, whose strain energy is the learned potential's, at the chemical potentials given, which are in the middle of any range that is left free, and against the pure element for any added atoms. That with no reservoir has each cell at the potentials that favour it least, of those that the two crystals allow. A relaxation has settled once its forces are under 0.12 eV/Å and the next step promises under 0.03 eV, or once they are under 0.35 eV/Å and two steps have gained under 0.03 eV.", "check_against_measurements": {"summary": "This method failed its comparison with measurements on such contacts. Against 8 published barriers of cleanly laid or reacted contacts on bare 6H-SiC, it was 0.39 eV off (root mean square), and 0.18 eV too high on average. Seven more, on oxygen-covered 3C-SiC, were 0.71 eV too low. Over all 15, the difference between two contacts was 0.51 eV off, which is worse than the 0.41 eV of predicting none, and had the right sign in only 12 of 23 pairs that differ by 0.2 eV or more. Most compounds, and interface energies, are unchecked. The calculated gaps are 0.11 to 0.14 eV under the measured ones in Hara's thesis (Kyoto University). So these values are this method's, and aren't known to be a real contact's.", "properties": {}}, "notes": ["on this polar face the barrier is rough, as the potential's slope in the semiconductor's middle is followed in a straight line to the face", "every interface is clean and at 0 K; the search lets the outer 3 to 4 Å of each crystal mix, which for a reactive metal can take up most or all of the contact, as that may be only 11 Å thick", "the search is short and can miss the lowest arrangement, and the barriers have no image lowering or band bending", "the k-mesh is shifted to leave out the zone's centre, so states at a band's very edge aren't sampled; a negative barrier means that the Fermi level lies in the band, and its size is rough", "VASP supplied the band edges' small steps from the k-mesh to the true extrema, and the spin–orbit shift", "the search could add or remove outer atoms, so the element that meets the contact needn't be the one that usually ends this face"], "caution": "Some of these results are doubtful; see the notes after them.", "electron_barrier_eV": 2.3, "hole_barrier_eV": 0.83, "hse06_band_gap_eV": 3.14, "interface_energy_J_per_m2": -3.28, "interface_energy_with_no_reservoir_J_per_m2": -1.67, "values_are": "means over the cells", "cells_without_a_result": 0, "barrier_standard_error_eV": 0.19, "barrier_standard_error_is": "from the 0.27 eV by which such a contact's cells usually scatter", "chemical_potentials_against_the_elements_eV": {"Si": -0.36, "C": -0.36, "Ru": -1.77, "O": -0.89}, "cells": [{"contact_face": "(101)", "contact_strains_percent": [3.0, -2.3], "area_angstrom2": 49.2, "formula": "C54O40Ru16Si61", "electron_barrier_eV": 2.2, "hole_barrier_eV": 0.94, "interface_energy_J_per_m2": -3.0, "rough_electron_barrier_at_the_opposite_face_eV": 2.01, "k_mesh": [6, 4, 1], "largest_force_eV_per_angstrom": 0.175, "relaxation_settled": true, "thickest_mixed_layer_angstrom": 1.0, "contact_atoms": 56, "contact_atoms_over_3.6_angstrom_from_the_semiconductors": 23, "structure_from_the_learned_potential": {"lattice_angstrom": [[4.614, 2.664, 0.0], [-4.614, 7.991, 0.0], [-1.038, -1.049, 36.321]], "species": ["O", "O", "Ru", "Ru", "Ru", "Ru", "O", "O", "O", "O", "Si", "Si", "O", "O", "O", "O", "O", "Si", "Si", "Si", "Si", "Si", "Si", "C", "C", "C", "C", "C", "C", "Si", "Si", "Si", "Si", "Si", "Si", "C", "C", "C", "C", "C", "C", "Si", "Si", "Si", "Si", "Si", "Si", "C", "C", "C", "C", "C", "C", "Si", "Si", "Si", "Si", "Si", "Si", "C", "C", "C", "C", "C", "C", "Si", "Si", "Si", "Si", "Si", "Si", "C", "C", "C", "C", "C", "C", "Si", "Si", "Si", "Si", "Si", "Si", "C", "C", "C", "C", "C", "C", "Si", "Si", "Si", "Si", "Si", "Si", "C", "C", "C", "C", "C", "C", "Si", "Si", "Si", "Si", "Si", "Si", "C", "C", "C", "C", "C", "C", "Si", "Si", "Si", "Si", "Si", "Si", "C", "C", "C", "C", "C", "C", "Si", "Si", "O", "Si", "Si", "Si", "O", "O", "O", "O", "O", "O", "O", "O", "Ru", "Ru", "Ru", "Ru", "O", "O", "O", "O", "O", "O", "O", "O", "Ru", "Ru", "Ru", "Ru", "O", "O", "O", "O", "O", "O", "O", "O", "Ru", "Ru", "Ru", "Ru", "O", "O", "O", "O"], "cartesian_positions_angstrom": [[-2.782, 4.68, -14.652], [1.246, 3.233, -14.646], [0.24, 8.363, -14.212], [1.337, 1.351, -14.167], [-0.052, 4.625, -14.012], [-1.704, 3.047, -13.928], [-0.879, 6.534, -14.053], [-1.322, 9.512, -13.699], [-0.685, 1.298, -13.767], [-3.335, 7.364, -13.621], [-2.037, 6.677, -12.897], [3.468, 2.794, -12.654], [1.866, 2.684, -12.054], [-2.87, 5.502, -12.048], [0.001, 5.206, -12.051], [2.942, 5.384, -12.0], [-1.436, 7.78, -11.88], [4.546, 2.691, -10.456], [0.024, 5.294, -10.448], [-1.56, 2.704, -10.402], [1.573, 2.678, -10.398], [-3.037, 5.347, -10.383], [-1.515, 7.946, -10.269], [1.525, 0.883, -9.815], [0.02, 3.532, -9.792], [0.014, 8.898, -9.784], [1.52, 6.243, -9.78], [3.059, 3.592, -9.732], [-1.508, 6.176, -9.706], [0.007, 3.547, -7.888], [1.524, 0.888, -7.888], [1.53, 6.225, -7.882], [0.009, 8.894, -7.874], [3.071, 3.566, -7.863], [-1.523, 6.197, -7.843], [-1.544, 9.769, -7.266], [-3.068, 7.108, -7.252], [1.529, 4.45, -7.251], [-1.534, 4.423, -7.245], [0.002, 1.778, -7.248], [0.003, 7.116, -7.245], [-1.54, 9.769, -5.36], [0.002, 1.778, -5.352], [0.003, 7.109, -5.351], [-3.075, 7.107, -5.353], [1.534, 4.444, -5.355], [-1.536, 4.434, -5.352], [-0.001, 8.884, -4.723], [1.539, 0.89, -4.722], [1.537, 6.217, -4.719], [-1.537, 6.216, -4.725], [3.074, 3.554, -4.726], [0.001, 3.551, -4.719], [0.0, 8.879, -2.832], [1.538, 0.888, -2.832], [1.538, 6.215, -2.832], [-1.538, 6.215, -2.832], [3.076, 3.552, -2.832], [0.0, 3.552, -2.832], [-3.076, 5.327, -2.209], [-1.538, 7.991, -2.209], [-1.538, 2.664, -2.209], [0.0, 5.327, -2.209], [0.0, 0.0, -2.209], [1.538, 2.664, -2.209], [-3.076, 5.327, -0.315], [-1.538, 7.991, -0.315], [-1.538, 2.664, -0.315], [0.0, 5.327, -0.315], [0.0, 0.0, -0.315], [1.538, 2.664, -0.315], [0.0, 8.879, 0.315], [1.538, 0.888, 0.315], [1.538, 6.215, 0.315], [-1.538, 6.215, 0.315], [3.076, 3.552, 0.315], [0.0, 3.552, 0.315], [0.0, 8.879, 2.203], [1.538, 0.888, 2.203], [1.538, 6.215, 2.203], [-1.538, 6.215, 2.203], [3.076, 3.552, 2.203], [0.0, 3.552, 2.203], [-1.538, 9.767, 2.826], [0.0, 1.776, 2.826], [0.0, 7.103, 2.826], [-3.076, 7.103, 2.826], [1.538, 4.44, 2.826], [-1.538, 4.44, 2.826], [-1.534, 9.765, 4.724], [0.002, 1.779, 4.724], [0.002, 7.101, 4.729], [-3.072, 7.104, 4.724], [1.531, 4.439, 4.728], [-1.544, 4.435, 4.729], [0.009, 8.876, 5.348], [1.54, 0.89, 5.344], [1.535, 6.208, 5.373], [-1.535, 6.207, 5.35], [3.074, 3.558, 5.336], [-0.01, 3.554, 5.367], [3.074, 3.555, 7.224], [-1.534, 6.207, 7.246], [0.009, 8.871, 7.249], [-0.011, 3.556, 7.271], [1.539, 0.887, 7.244], [1.537, 6.205, 7.281], [-1.528, 7.973, 7.822], [4.595, 2.669, 7.82], [1.539, 2.686, 7.823], [-3.055, 5.314, 7.879], [3.074, 5.307, 7.914], [-0.011, 5.329, 7.921], [1.544, 2.618, 9.712], [-1.561, 8.021, 9.728], [0.038, 0.041, 9.728], [-3.048, 5.316, 9.795], [3.046, 5.264, 9.84], [-0.02, 5.348, 9.846], [1.552, 0.902, 10.202], [0.016, 8.902, 10.234], [0.001, 3.511, 10.384], [1.54, 6.176, 10.463], [-1.543, 6.275, 10.491], [3.044, 3.495, 10.483], [-0.05, 9.064, 12.049], [0.187, 3.45, 12.185], [1.474, 7.956, 12.214], [2.941, 2.647, 12.24], [1.617, 6.29, 12.409], [-1.982, 6.555, 12.409], [-0.903, 7.832, 12.746], [1.043, 4.733, 12.767], [-3.439, 7.42, 12.755], [-1.326, 3.433, 12.844], [1.273, 2.363, 12.862], [3.485, 3.358, 13.668], [-1.427, 5.955, 13.892], [1.169, 6.687, 14.075], [-3.931, 8.217, 14.642], [1.81, 3.811, 14.695], [-0.478, 7.541, 14.756], [-1.634, 4.232, 14.838], [-2.138, 8.316, 15.378], [0.459, 9.162, 15.408], [0.173, 4.35, 15.522], [2.762, 5.186, 15.582], [0.052, 6.986, 16.554], [2.402, 2.98, 16.391], [-1.923, 5.1, 16.546], [0.386, 1.112, 16.38], [1.043, 8.544, 17.246], [3.385, 4.492, 17.263], [-2.411, 9.199, 17.179], [-0.088, 5.174, 17.296], [-2.568, 7.422, 17.954], [-0.189, 3.359, 17.981], [-0.586, 9.302, 17.944], [1.756, 5.286, 18.022], [1.559, 7.893, 19.043], [3.958, 3.871, 19.054], [-0.402, 5.954, 19.084], [1.966, 1.994, 19.011], [-2.021, 6.774, 19.748], [0.369, 2.76, 19.762], [-0.814, 10.069, 19.749], [1.447, 6.102, 19.78], [-1.003, 8.23, 20.423], [1.451, 4.261, 20.541], [-3.681, 7.554, 20.474], [-1.289, 3.628, 20.408]]}, "structure_relaxed_in_r2scan": {"lattice_angstrom": [[4.614, 2.664, 0.0], [-4.614, 7.991, 0.0], [-0.959, -0.96, 36.338]], "species": ["O", "O", "Ru", "Ru", "Ru", "Ru", "O", "O", "O", "O", "Si", "Si", "O", "O", "O", "O", "O", "Si", "Si", "Si", "Si", "Si", "Si", "C", "C", "C", "C", "C", "C", "Si", "Si", "Si", "Si", "Si", "Si", "C", "C", "C", "C", "C", "C", "Si", "Si", "Si", "Si", "Si", "Si", "C", "C", "C", "C", "C", "C", "Si", "Si", "Si", "Si", "Si", "Si", "C", "C", "C", "C", "C", "C", "Si", "Si", "Si", "Si", "Si", "Si", "C", "C", "C", "C", "C", "C", "Si", "Si", "Si", "Si", "Si", "Si", "C", "C", "C", "C", "C", "C", "Si", "Si", "Si", "Si", "Si", "Si", "C", "C", "C", "C", "C", "C", "Si", "Si", "Si", "Si", "Si", "Si", "C", "C", "C", "C", "C", "C", "Si", "Si", "Si", "Si", "Si", "Si", "C", "C", "C", "C", "C", "C", "Si", "Si", "O", "Si", "Si", "Si", "O", "O", "O", "O", "O", "O", "O", "O", "Ru", "Ru", "Ru", "Ru", "O", "O", "O", "O", "O", "O", "O", "O", "Ru", "Ru", "Ru", "Ru", "O", "O", "O", "O", "O", "O", "O", "O", "Ru", "Ru", "Ru", "Ru", "O", "O", "O", "O"], "cartesian_positions_angstrom": [[-2.847, 4.634, -14.612], [1.188, 3.137, -14.65], [0.131, 8.292, -14.239], [1.236, 1.284, -14.223], [0.004, 4.663, -14.025], [-1.758, 3.048, -13.931], [-0.964, 6.478, -14.046], [-1.429, 9.477, -13.749], [-0.733, 1.289, -13.701], [-3.439, 7.278, -13.63], [-2.125, 6.648, -12.888], [3.437, 2.711, -12.654], [1.875, 2.719, -12.031], [-2.867, 5.48, -12.012], [0.069, 5.167, -12.063], [2.96, 5.536, -12.014], [-1.492, 7.763, -11.908], [4.535, 2.664, -10.441], [0.024, 5.291, -10.448], [-1.556, 2.719, -10.406], [1.57, 2.675, -10.381], [-3.045, 5.333, -10.356], [-1.527, 7.935, -10.284], [1.519, 0.87, -9.824], [0.022, 3.533, -9.785], [0.001, 8.876, -9.778], [1.52, 6.23, -9.77], [3.059, 3.6, -9.738], [-1.512, 6.175, -9.704], [0.007, 3.54, -7.881], [1.525, 0.886, -7.894], [1.523, 6.218, -7.875], [0.008, 8.885, -7.872], [3.073, 3.566, -7.868], [-1.522, 6.19, -7.842], [-1.541, 9.767, -7.269], [-3.068, 7.106, -7.254], [1.532, 4.442, -7.248], [-1.538, 4.414, -7.24], [0.003, 1.769, -7.242], [-0.002, 7.112, -7.236], [-1.538, 9.764, -5.362], [0.002, 1.777, -5.349], [0.001, 7.103, -5.349], [-3.074, 7.102, -5.354], [1.536, 4.442, -5.355], [-1.537, 4.429, -5.348], [0.0, 8.878, -4.724], [1.54, 0.886, -4.724], [1.535, 6.214, -4.716], [-1.537, 6.21, -4.722], [3.074, 3.548, -4.727], [0.004, 3.552, -4.717], [0.0, 8.879, -2.832], [1.538, 0.888, -2.832], [1.538, 6.215, -2.832], [-1.538, 6.215, -2.832], [3.076, 3.552, -2.832], [0.0, 3.552, -2.832], [-3.076, 5.327, -2.209], [-1.538, 7.991, -2.209], [-1.538, 2.664, -2.209], [0.0, 5.327, -2.209], [0.0, 0.0, -2.209], [1.538, 2.664, -2.209], [-3.076, 5.327, -0.315], [-1.538, 7.991, -0.315], [-1.538, 2.664, -0.315], [0.0, 5.327, -0.315], [0.0, 0.0, -0.315], [1.538, 2.664, -0.315], [0.0, 8.879, 0.315], [1.538, 0.888, 0.315], [1.538, 6.215, 0.315], [-1.538, 6.215, 0.315], [3.076, 3.552, 0.315], [0.0, 3.552, 0.315], [0.0, 8.879, 2.203], [1.538, 0.888, 2.203], [1.538, 6.215, 2.203], [-1.538, 6.215, 2.203], [3.076, 3.552, 2.203], [0.0, 3.552, 2.203], [-1.538, 9.767, 2.826], [0.0, 1.776, 2.826], [0.0, 7.103, 2.826], [-3.076, 7.103, 2.826], [1.538, 4.44, 2.826], [-1.538, 4.44, 2.826], [-1.532, 9.764, 4.72], [0.001, 1.776, 4.72], [0.003, 7.103, 4.723], [-3.068, 7.109, 4.72], [1.526, 4.439, 4.723], [-1.543, 4.435, 4.724], [0.013, 8.88, 5.349], [1.541, 0.894, 5.352], [1.534, 6.208, 5.369], [-1.533, 6.209, 5.346], [3.07, 3.557, 5.335], [-0.012, 3.55, 5.369], [3.07, 3.564, 7.216], [-1.533, 6.208, 7.233], [0.014, 8.875, 7.239], [-0.016, 3.565, 7.266], [1.544, 0.89, 7.24], [1.539, 6.21, 7.27], [-1.524, 7.975, 7.824], [4.596, 2.677, 7.818], [1.538, 2.687, 7.824], [-3.052, 5.319, 7.877], [3.073, 5.313, 7.912], [-0.01, 5.34, 7.918], [1.538, 2.643, 9.705], [-1.549, 8.007, 9.718], [0.004, 0.021, 9.713], [-3.051, 5.319, 9.784], [3.043, 5.28, 9.83], [-0.018, 5.362, 9.835], [1.538, 0.898, 10.188], [0.004, 8.894, 10.238], [-0.001, 3.528, 10.373], [1.54, 6.185, 10.474], [-1.545, 6.276, 10.503], [3.042, 3.5, 10.478], [-0.037, 9.051, 12.046], [0.185, 3.475, 12.161], [1.453, 7.965, 12.238], [2.948, 2.671, 12.231], [1.627, 6.291, 12.405], [-1.993, 6.57, 12.407], [-0.936, 7.862, 12.777], [1.016, 4.755, 12.791], [-3.454, 7.446, 12.719], [-1.323, 3.462, 12.849], [1.278, 2.375, 12.787], [3.468, 3.389, 13.662], [-1.45, 5.975, 13.922], [1.18, 6.71, 14.098], [-3.934, 8.219, 14.634], [1.806, 3.8, 14.728], [-0.48, 7.547, 14.759], [-1.621, 4.243, 14.84], [-2.129, 8.322, 15.376], [0.471, 9.17, 15.445], [0.187, 4.36, 15.546], [2.773, 5.195, 15.58], [0.07, 6.987, 16.551], [2.414, 2.976, 16.412], [-1.909, 5.11, 16.562], [0.39, 1.125, 16.397], [1.048, 8.538, 17.254], [3.415, 4.502, 17.27], [-2.401, 9.196, 17.178], [-0.072, 5.192, 17.315], [-2.58, 7.426, 17.945], [-0.152, 3.383, 18.006], [-0.585, 9.278, 17.938], [1.795, 5.307, 18.027], [1.564, 7.9, 19.066], [3.984, 3.878, 19.052], [-0.377, 5.979, 19.101], [1.976, 1.969, 19.03], [-1.988, 6.805, 19.743], [0.399, 2.78, 19.783], [-0.77, 10.083, 19.746], [1.48, 6.11, 19.814], [-0.964, 8.252, 20.42], [1.43, 4.279, 20.55], [-3.641, 7.567, 20.462], [-1.294, 3.604, 20.418]]}}, {"contact_face": "(111)", "contact_strains_percent": [6.2, -4.0], "area_angstrom2": 57.4, "formula": "C64O45Ru17Si70", "electron_barrier_eV": 2.4, "hole_barrier_eV": 0.73, "interface_energy_J_per_m2": -3.56, "rough_electron_barrier_at_the_opposite_face_eV": 1.58, "k_mesh": [6, 4, 1], "largest_force_eV_per_angstrom": 0.18, "relaxation_settled": true, "thickest_mixed_layer_angstrom": 2.8, "contact_atoms": 62, "contact_atoms_over_3.6_angstrom_from_the_semiconductors": 23, "structure_from_the_learned_potential": {"lattice_angstrom": [[4.614, 2.664, 0.0], [-7.689, 7.991, 0.0], [2.514, -1.938, 36.647]], "species": ["O", "O", "O", "O", "Ru", "Ru", "O", "O", "O", "O", "Si", "Ru", "Ru", "Si", "O", "O", "O", "O", "O", "O", "Si", "Si", "Si", "Si", "Si", "Si", "Si", "C", "C", "C", "C", "C", "C", "C", "Si", "Si", "Si", "Si", "Si", "Si", "Si", "C", "C", "C", "C", "C", "C", "C", "Si", "Si", "Si", "Si", "Si", "Si", "Si", "C", "C", "C", "C", "C", "C", "C", "Si", "Si", "Si", "Si", "Si", "Si", "Si", "C", "C", "C", "C", "C", "C", "C", "Si", "Si", "Si", "Si", "Si", "Si", "Si", "C", "C", "C", "C", "C", "C", "C", "Si", "Si", "Si", "Si", "Si", "Si", "Si", "C", "C", "C", "C", "C", "C", "C", "Si", "Si", "Si", "Si", "Si", "Si", "Si", "C", "C", "C", "C", "C", "C", "C", "Si", "Si", "Si", "Si", "Si", "Si", "Si", "C", "C", "C", "C", "C", "C", "C", "Si", "Si", "Si", "Si", "Si", "Si", "Si", "C", "C", "C", "C", "C", "C", "C", "Si", "Si", "Si", "Si", "Si", "O", "O", "O", "O", "O", "O", "O", "O", "O", "O", "C", "O", "O", "Ru", "O", "O", "O", "Ru", "Ru", "Ru", "Ru", "O", "O", "O", "O", "Ru", "Ru", "O", "O", "O", "O", "Ru", "Ru", "O", "O", "O", "O", "Ru", "Ru", "O", "O", "O", "O", "Ru", "Ru"], "cartesian_positions_angstrom": [[-2.353, 2.872, -14.46], [-3.691, 8.162, -14.382], [-0.163, 4.262, -14.508], [-2.258, 5.512, -14.392], [-4.053, 5.977, -14.251], [1.636, 3.686, -14.297], [-0.2, 7.029, -14.207], [3.7, 3.21, -14.042], [-6.033, 7.217, -14.024], [1.552, 1.663, -14.038], [-5.09, 8.487, -13.569], [-1.631, 4.191, -13.22], [-3.009, 9.596, -12.724], [3.422, 3.497, -12.446], [-3.17, 5.154, -12.123], [-0.309, 5.13, -12.038], [-1.819, 8.168, -11.999], [1.849, 3.111, -11.981], [-4.66, 8.343, -11.977], [-1.093, 2.419, -11.963], [-3.099, 5.309, -10.507], [-0.067, 5.316, -10.462], [-1.594, 7.998, -10.417], [-3.021, 10.58, -10.385], [1.569, 2.751, -10.337], [-4.624, 8.027, -10.323], [-1.464, 2.652, -10.297], [-3.073, 3.518, -9.86], [-4.631, 6.222, -9.834], [1.527, 0.932, -9.784], [-1.575, 6.218, -9.805], [0.024, 3.574, -9.722], [3.131, 3.543, -9.701], [-3.095, 8.86, -9.682], [-3.079, 3.547, -7.924], [-1.555, 6.214, -7.917], [-4.612, 6.214, -7.911], [1.531, 0.904, -7.859], [0.01, 3.566, -7.844], [3.098, 3.55, -7.825], [-3.082, 8.876, -7.827], [-0.005, 7.099, -7.294], [-1.548, 4.441, -7.272], [-6.146, 7.11, -7.259], [1.549, 4.45, -7.247], [-3.082, 7.092, -7.25], [0.01, 1.789, -7.223], [-4.62, 9.766, -7.222], [0.005, 1.781, -5.335], [-6.146, 7.104, -5.354], [-4.616, 9.767, -5.335], [-0.002, 7.103, -5.376], [-3.078, 7.096, -5.356], [1.54, 4.45, -5.35], [-1.545, 4.443, -5.366], [1.538, 0.886, -4.714], [-4.614, 6.211, -4.726], [-3.073, 8.878, -4.724], [-3.079, 3.558, -4.726], [-1.536, 6.215, -4.73], [3.076, 3.556, -4.717], [-0.002, 3.56, -4.724], [1.538, 0.888, -2.832], [-4.614, 6.215, -2.832], [-3.076, 8.879, -2.832], [-3.076, 3.552, -2.832], [-1.538, 6.215, -2.832], [3.076, 3.552, -2.832], [0.0, 3.552, -2.832], [-4.614, 7.991, -2.209], [-3.076, 5.327, -2.209], [-1.538, 7.991, -2.209], [-1.538, 2.664, -2.209], [0.0, 5.327, -2.209], [0.0, 0.0, -2.209], [1.538, 2.664, -2.209], [-4.614, 7.991, -0.315], [-3.076, 5.327, -0.315], [-1.538, 7.991, -0.315], [-1.538, 2.664, -0.315], [0.0, 5.327, -0.315], [0.0, 0.0, -0.315], [1.538, 2.664, -0.315], [1.538, 0.888, 0.315], [-4.614, 6.215, 0.315], [-3.076, 8.879, 0.315], [-3.076, 3.552, 0.315], [-1.538, 6.215, 0.315], [3.076, 3.552, 0.315], [0.0, 3.552, 0.315], [1.538, 0.888, 2.203], [-4.614, 6.215, 2.203], [-3.076, 8.879, 2.203], [-3.076, 3.552, 2.203], [-1.538, 6.215, 2.203], [3.076, 3.552, 2.203], [0.0, 3.552, 2.203], [0.0, 1.776, 2.826], [-6.152, 7.103, 2.826], [-4.614, 9.767, 2.826], [0.0, 7.103, 2.826], [-3.076, 7.103, 2.826], [1.538, 4.44, 2.826], [-1.538, 4.44, 2.826], [-0.0, 1.777, 4.72], [-6.149, 7.094, 4.722], [-4.614, 9.766, 4.727], [0.004, 7.104, 4.731], [-3.078, 7.104, 4.729], [1.538, 4.442, 4.727], [-1.542, 4.443, 4.724], [1.53, 0.879, 5.341], [-4.612, 6.212, 5.356], [-3.078, 8.884, 5.355], [-3.069, 3.546, 5.368], [-1.535, 6.214, 5.352], [3.079, 3.559, 5.356], [-0.007, 3.554, 5.352], [-6.161, 8.847, 7.224], [-0.009, 3.56, 7.239], [3.085, 3.564, 7.246], [-1.54, 6.22, 7.247], [-3.089, 8.874, 7.253], [-3.057, 3.556, 7.27], [-4.616, 6.207, 7.265], [1.536, 2.647, 7.779], [-4.625, 7.995, 7.845], [-1.555, 7.985, 7.853], [-3.059, 5.32, 7.861], [0.012, 5.33, 7.873], [4.587, 2.667, 7.898], [-1.514, 2.667, 7.94], [1.534, 2.599, 9.609], [-4.62, 7.916, 9.762], [0.026, 5.338, 9.768], [-1.492, 8.023, 9.774], [-3.11, 5.377, 9.78], [4.541, 2.649, 9.827], [-1.487, 2.678, 9.895], [-4.612, 6.208, 10.305], [-6.18, 8.854, 10.349], [-3.094, 8.863, 10.38], [-1.522, 6.22, 10.384], [0.142, 3.578, 10.44], [-3.056, 3.586, 10.428], [2.94, 3.522, 10.468], [1.524, 3.587, 11.838], [-6.108, 8.791, 12.213], [-3.096, 8.856, 12.236], [-1.55, 6.28, 12.234], [-3.143, 3.703, 12.276], [1.163, 2.295, 12.764], [-7.059, 7.601, 12.773], [-4.606, 8.669, 12.785], [1.84, 4.843, 12.874], [-2.347, 7.55, 12.829], [-2.16, 4.869, 12.817], [-0.047, 6.505, 12.826], [-4.692, 6.081, 14.614], [1.196, 2.642, 15.607], [-3.45, 9.044, 15.455], [0.697, 1.479, 15.624], [0.043, 5.185, 15.503], [-2.668, 4.02, 15.587], [-0.124, 7.11, 15.522], [-0.591, 1.242, 15.701], [-6.259, 8.4, 15.707], [-2.097, 6.655, 15.715], [1.897, 4.728, 15.63], [-3.883, 7.307, 15.691], [-3.084, 10.19, 16.94], [-1.495, 5.059, 16.794], [1.869, 4.56, 17.538], [-4.173, 7.201, 17.574], [-4.729, 9.93, 17.895], [-2.995, 4.71, 18.058], [1.152, 2.784, 17.835], [-4.816, 5.372, 17.839], [-0.679, 3.55, 17.826], [-2.036, 8.817, 17.863], [0.527, 0.933, 18.201], [-0.874, 6.247, 18.207], [-3.719, 8.53, 18.948], [-2.214, 3.139, 19.016], [1.154, 2.706, 19.74], [-5.052, 5.325, 19.911], [-5.306, 8.086, 20.112], [0.781, 5.444, 20.127], [0.518, 0.904, 20.143], [-1.058, 6.186, 20.14], [-1.292, 1.66, 19.988], [-2.937, 7.008, 20.029], [-3.259, 9.792, 20.416], [-1.72, 4.377, 20.477], [-4.502, 6.628, 21.139], [1.736, 3.987, 21.084]]}, "structure_relaxed_in_r2scan": {"lattice_angstrom": [[4.614, 2.664, 0.0], [-7.689, 7.991, 0.0], [2.536, -1.959, 36.615]], "species": ["O", "O", "O", "O", "Ru", "Ru", "O", "O", "O", "O", "Si", "Ru", "Ru", "Si", "O", "O", "O", "O", "O", "O", "Si", "Si", "Si", "Si", "Si", "Si", "Si", "C", "C", "C", "C", "C", "C", "C", "Si", "Si", "Si", "Si", "Si", "Si", "Si", "C", "C", "C", "C", "C", "C", "C", "Si", "Si", "Si", "Si", "Si", "Si", "Si", "C", "C", "C", "C", "C", "C", "C", "Si", "Si", "Si", "Si", "Si", "Si", "Si", "C", "C", "C", "C", "C", "C", "C", "Si", "Si", "Si", "Si", "Si", "Si", "Si", "C", "C", "C", "C", "C", "C", "C", "Si", "Si", "Si", "Si", "Si", "Si", "Si", "C", "C", "C", "C", "C", "C", "C", "Si", "Si", "Si", "Si", "Si", "Si", "Si", "C", "C", "C", "C", "C", "C", "C", "Si", "Si", "Si", "Si", "Si", "Si", "Si", "C", "C", "C", "C", "C", "C", "C", "Si", "Si", "Si", "Si", "Si", "Si", "Si", "C", "C", "C", "C", "C", "C", "C", "Si", "Si", "Si", "Si", "Si", "O", "O", "O", "O", "O", "O", "O", "O", "O", "O", "C", "O", "O", "Ru", "O", "O", "O", "Ru", "Ru", "Ru", "Ru", "O", "O", "O", "O", "Ru", "Ru", "O", "O", "O", "O", "Ru", "Ru", "O", "O", "O", "O", "Ru", "Ru", "O", "O", "O", "O", "Ru", "Ru"], "cartesian_positions_angstrom": [[-2.387, 2.87, -14.455], [-3.712, 8.164, -14.387], [-0.188, 4.241, -14.474], [-2.354, 5.492, -14.396], [-4.133, 5.994, -14.267], [1.594, 3.671, -14.3], [-0.248, 7.014, -14.201], [3.683, 3.203, -14.015], [-6.049, 7.228, -14.059], [1.535, 1.666, -14.096], [-5.126, 8.495, -13.585], [-1.678, 4.176, -13.212], [-3.032, 9.556, -12.786], [3.44, 3.472, -12.403], [-3.185, 5.118, -12.12], [-0.312, 5.113, -12.043], [-1.914, 8.117, -12.007], [1.867, 3.064, -11.974], [-4.659, 8.373, -12.003], [-1.132, 2.403, -11.961], [-3.104, 5.304, -10.501], [-0.067, 5.3, -10.466], [-1.612, 7.983, -10.423], [-3.022, 10.592, -10.369], [1.558, 2.737, -10.331], [-4.622, 8.018, -10.342], [-1.486, 2.652, -10.293], [-3.083, 3.519, -9.849], [-4.648, 6.215, -9.852], [1.539, 0.927, -9.78], [-1.572, 6.208, -9.808], [0.013, 3.558, -9.719], [3.119, 3.539, -9.704], [-3.103, 8.864, -9.688], [-3.081, 3.539, -7.916], [-1.56, 6.214, -7.917], [-4.618, 6.216, -7.918], [1.537, 0.906, -7.857], [0.009, 3.553, -7.842], [3.095, 3.547, -7.822], [-3.08, 8.873, -7.833], [-0.008, 7.099, -7.299], [-1.547, 4.438, -7.274], [-6.149, 7.113, -7.259], [1.545, 4.442, -7.242], [-3.089, 7.093, -7.248], [0.009, 1.775, -7.218], [-4.612, 9.767, -7.222], [0.005, 1.779, -5.332], [-6.144, 7.101, -5.354], [-4.615, 9.767, -5.337], [-0.003, 7.099, -5.38], [-3.08, 7.094, -5.355], [1.538, 4.446, -5.347], [-1.546, 4.442, -5.368], [1.54, 0.884, -4.716], [-4.616, 6.205, -4.728], [-3.074, 8.877, -4.727], [-3.08, 3.556, -4.729], [-1.537, 6.214, -4.732], [3.075, 3.554, -4.717], [-0.004, 3.558, -4.725], [1.538, 0.888, -2.832], [-4.614, 6.215, -2.832], [-3.076, 8.879, -2.832], [-3.076, 3.552, -2.832], [-1.538, 6.215, -2.832], [3.076, 3.552, -2.832], [0.0, 3.552, -2.832], [-4.614, 7.991, -2.209], [-3.076, 5.327, -2.209], [-1.538, 7.991, -2.209], [-1.538, 2.664, -2.209], [0.0, 5.327, -2.209], [0.0, 0.0, -2.209], [1.538, 2.664, -2.209], [-4.614, 7.991, -0.315], [-3.076, 5.327, -0.315], [-1.538, 7.991, -0.315], [-1.538, 2.664, -0.315], [0.0, 5.327, -0.315], [0.0, 0.0, -0.315], [1.538, 2.664, -0.315], [1.538, 0.888, 0.315], [-4.614, 6.215, 0.315], [-3.076, 8.879, 0.315], [-3.076, 3.552, 0.315], [-1.538, 6.215, 0.315], [3.076, 3.552, 0.315], [0.0, 3.552, 0.315], [1.538, 0.888, 2.203], [-4.614, 6.215, 2.203], [-3.076, 8.879, 2.203], [-3.076, 3.552, 2.203], [-1.538, 6.215, 2.203], [3.076, 3.552, 2.203], [0.0, 3.552, 2.203], [0.0, 1.776, 2.826], [-6.152, 7.103, 2.826], [-4.614, 9.767, 2.826], [0.0, 7.103, 2.826], [-3.076, 7.103, 2.826], [1.538, 4.44, 2.826], [-1.538, 4.44, 2.826], [-0.003, 1.774, 4.719], [-6.15, 7.092, 4.72], [-4.618, 9.764, 4.726], [0.007, 7.101, 4.729], [-3.073, 7.1, 4.728], [1.54, 4.44, 4.727], [-1.535, 4.438, 4.723], [1.528, 0.874, 5.339], [-4.61, 6.212, 5.355], [-3.079, 8.882, 5.348], [-3.065, 3.546, 5.364], [-1.531, 6.212, 5.349], [3.078, 3.555, 5.357], [-0.002, 3.55, 5.35], [-6.159, 8.854, 7.223], [-0.007, 3.558, 7.24], [3.088, 3.56, 7.249], [-1.537, 6.212, 7.242], [-3.086, 8.875, 7.244], [-3.054, 3.547, 7.267], [-4.614, 6.205, 7.257], [1.536, 2.648, 7.783], [-4.62, 7.992, 7.841], [-1.554, 7.98, 7.851], [-3.06, 5.316, 7.859], [0.012, 5.332, 7.874], [4.596, 2.662, 7.893], [-1.512, 2.664, 7.935], [1.536, 2.601, 9.612], [-4.62, 7.939, 9.749], [0.027, 5.328, 9.769], [-1.511, 8.005, 9.763], [-3.089, 5.358, 9.768], [4.551, 2.651, 9.821], [-1.493, 2.67, 9.888], [-4.611, 6.206, 10.27], [-6.17, 8.848, 10.351], [-3.09, 8.859, 10.379], [-1.523, 6.215, 10.391], [0.137, 3.569, 10.442], [-3.06, 3.584, 10.426], [2.946, 3.519, 10.462], [1.529, 3.574, 11.833], [-6.105, 8.79, 12.207], [-3.094, 8.854, 12.225], [-1.553, 6.269, 12.231], [-3.142, 3.691, 12.262], [1.166, 2.288, 12.768], [-7.049, 7.591, 12.773], [-4.6, 8.647, 12.787], [1.854, 4.84, 12.859], [-2.344, 7.547, 12.832], [-2.18, 4.869, 12.824], [-0.048, 6.493, 12.84], [-4.725, 6.106, 14.517], [1.227, 2.626, 15.598], [-3.524, 9.052, 15.505], [0.71, 1.473, 15.599], [0.061, 5.181, 15.48], [-2.679, 4.021, 15.547], [-0.057, 7.145, 15.406], [-0.581, 1.258, 15.682], [-6.268, 8.387, 15.722], [-2.055, 6.688, 15.656], [1.904, 4.736, 15.611], [-3.858, 7.286, 15.607], [-3.1, 10.198, 16.942], [-1.455, 5.093, 16.731], [1.867, 4.599, 17.527], [-4.168, 7.224, 17.49], [-4.784, 9.96, 17.874], [-2.99, 4.736, 17.972], [1.135, 2.799, 17.818], [-4.812, 5.403, 17.77], [-0.665, 3.574, 17.778], [-2.012, 8.832, 17.833], [0.454, 0.958, 18.187], [-0.862, 6.277, 18.145], [-3.711, 8.579, 18.888], [-2.212, 3.186, 18.948], [1.1, 2.716, 19.741], [-5.02, 5.321, 19.848], [-5.321, 8.108, 20.042], [0.798, 5.424, 20.102], [0.459, 0.92, 20.119], [-1.046, 6.2, 20.094], [-1.367, 1.688, 19.987], [-2.933, 7.04, 19.967], [-3.284, 9.807, 20.384], [-1.732, 4.395, 20.407], [-4.531, 6.648, 21.05], [1.671, 3.951, 21.095]]}}], "notes_on_the_results": {"notes": ["in 1 of its 2 cells the two crystals have mixed, so the interface isn't abrupt: the barrier there is that of the mixed layer found, and not of the contact's own crystal and face, and the interface energy includes the heat of that reaction, as far as this thin cell and short search let it go", "the search could add or remove atoms at the chemical potentials given, as if from a reservoir, and the interface energy includes what that gained; had the two crystals been their only source, with pure elements left over, the same cells would give −1.67 J/m², or less if those elements reacted in turn"]}, "run_times": ["structure search with the learned potential PET-MAD, 2 runs (171 to 196 atoms): 612 to 659 s each on 16 vCPUs (Intel Xeon).", "r²SCAN relaxation in our DFT code, 2 runs (171 to 196 atoms): 457 to 459 s each on 16 vCPUs (AMD EPYC).", "r²SCAN single point in our DFT code (171 atoms): 557 s on 16 vCPUs (AMD EPYC).", "r²SCAN single point in our DFT code (196 atoms): 250 s on 16 vCPUs (AMD EPYC)."]}